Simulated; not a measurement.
{"formula": "Cs4AsBr", "space_group": "C2/c", "property": "spin–orbit splittings at the band edges", "method": {"name": "r²SCAN with spin–orbit coupling", "program": "dft", "known_error": "In our tests on 11 semiconductors with no atom heavier than tellurium, r²SCAN's split-off energies were typically 5% under the measured ones (in Carrier and Wei, arXiv:cond-mat/0403409), while its gaps are usually too narrow, and its spin splittings have had only one test against measurement (Sakano et al., arXiv:1205.3005)."}, "notes": ["The bands, and so the gap, were made self-consistent with spin–orbit coupling, with no atom moved.", "The crystal has an inversion, which with time reversal keeps every level twofold, so no band's spins are split.", "Coordinates of k are in the reciprocal axes of the conventional cell."], "caution": "The crystal's structure or ground state is in some doubt; see the notes after the results.", "values": {"r²SCAN_gap_without_the_coupling_eV": 0.2, "r²SCAN_gap_with_the_coupling_eV": 0.2, "valence_top_at": "near k = (0.62, 0.04, −0.21)", "conduction_bottom_at": "Γ", "valence_spin_splitting_meV": 0, "valence_spin_splitting_coefficient_α_eV_Å": 0, "conduction_spin_splitting_meV": 0, "conduction_spin_splitting_coefficient_α_eV_Å": 0}, "structure": {"cell": {"a": 11.108, "b": 15.768, "c": 8.133, "beta": 122.46}, "sites": [["Cs", "8f", 0.1289, 0.178, 0.0738], ["Cs", "8f", 0.1877, 0.4442, 0.2571], ["As", "4e", 0, 0.6358, 0.25], ["Br", "4e", 0, 0.0084, 0.25]], "relaxed_in": "r²SCAN+rVV10", "starting_structure": "a calculated one from the Alexandria database"}, "ground_state": {"method": "r²SCAN+rVV10", "program": "dft", "energy_above_hull_meV_per_atom": 43, "magnetic_order": "none"}, "notes_on_the_results": {"notes": ["Without the coupling, neither edge is a threefold level that lies clear of the other bands, so no split-off energy is given.", "The remaining notes are on the crystal's structure and ground state.", "In r²SCAN+rVV10, a gap as narrow as this crystal's is often half the real one, or less."]}, "run_times": {"this_property": ["r²SCAN single point, 2 runs (12 atoms): 11 s (16 k-points) and 14 s (60 k-points) on 4 vCPUs.", "r²SCAN single point with band energies, 2 runs (12 atoms, 40 k-points): 10 s (bands at 20 k-points) and 18 s (bands at 80 k-points) on 16 vCPUs (AMD EPYC).", "r²SCAN+SOC single point with band energies (12 atoms, 36 k-points, with a search for the band edges over many further k-points): 43 s on 16 vCPUs (Intel Xeon).", "Together these used 21 vCPU-minutes."]}}